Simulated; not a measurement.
{"formula": "NiP2O7", "space_group": "P-1", "property": "Bader charges", "method": {"name": "r²SCAN+U (U = 2.4 eV on Ni), with Bader's analysis of the density", "program": "our DFT code", "known_error": "In our tests on over 100 crystals, our DFT code's and VASP's mean charges of an element differed by 0.01 e in the median, and by about 0.3 e at most, in perchlorates, where our DFT code's match a calculation with all the electrons."}, "notes": ["Sites are numbered by element in the order of the structure's list, and are given only where an element's atoms differ by 0.05 e or more.", "A Bader charge is not an oxidation state: in a salt it's usually smaller, and in an alloy it also counts how the atoms share the space.", "Our own script averages the atoms' charges, and gives any maximum of the density on a bond between two like atoms of a non-metal or metalloid to those atoms.", "The remaining notes are on the crystal's structure and ground state.", "In our tests on oxides, the gap in r²SCAN with a U missed measured ones by 0.5 eV on average, and was about as often too wide as too narrow.", "r²SCAN+U can choose the wrong magnetic order, or give one to a crystal that really has none."], "caution": "The crystal's structure or ground state is in some doubt; see the notes after the results.", "structure": {"cell": {"a": 6.441, "b": 6.516, "c": 6.695, "alpha": 89.3, "beta": 113.36, "gamma": 94.08}, "sites": [["Ni", "2i", 0.1045, 0.357, 0.2044], ["P", "2i", 0.2216, 0.8524, 0.2454], ["P", "2i", 0.3487, 0.6137, 0.6572], ["O", "2i", 0.0603, 0.6688, 0.1305], ["O", "2i", 0.118, 0.0527, 0.2378], ["O", "2i", 0.1917, 0.6619, 0.7643], ["O", "2i", 0.2522, 0.4145, 0.5248], ["O", "2i", 0.3494, 0.7938, 0.4927], ["O", "2i", 0.4002, 0.9054, 0.1509], ["O", "2i", 0.4091, 0.4007, 0.1879]], "relaxed_in": "r²SCAN+U (U = 2.4 eV on Ni)", "starting_structure": "a calculated one from the Alexandria database"}, "values": {"mean_charges_e": {"Ni": 1.55, "P": 3.89, "O": -1.33}, "charges_of_unlike_sites_e": {"O1": -1.46, "O2": -1.34, "O3": -1.29, "O4": -1.26, "O5": -1.6, "O6": -1.0, "O7": -1.37}, "mean_basin_volumes_Å3": {"Ni": 8.3, "P": 2.8, "O": 15.5}}, "ground_state": {"method": "r²SCAN+U", "program": "our DFT code", "energy_above_hull_meV_per_atom": 222, "magnetic_order": "ferromagnetic"}, "notes_on_the_results": {"notes": ["The basins leave out 5% of the cell, where the density is under 0.001 electrons per bohr³.", "The remaining notes are on the crystal's structure and ground state.", "Another structure of this formula, one from the Materials Project in space group P2_1, lies 30 meV per atom below the crystal."]}, "run_times": {"this_property": ["Our DFT code, r²SCAN+U single point with Bader charges (20 atoms, 150 k-points, spin-polarised): 1.9 min on 16 vCPUs (Intel Xeon)."]}}